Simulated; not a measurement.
{"formula": "V4WMo5", "space_group": "P4/mmm", "property": "plasma frequency and Fermi velocity", "method": {"name": "r²SCAN", "program": "The DFT code and BoltzTraP2 26.3.1", "known_error": "In our tests on 28 metals, its plasma frequencies missed the measured ones by 13% in the median and were mostly too high, most of all in the magnets Fe and FeSn, at 1.7 and 2.6 times the measured."}, "notes": ["BoltzTraP2 interpolated the bands from 891 irreducible k-points. The sums over the Fermi surface are at 300 K, without spin–orbit coupling. The plasma frequency is Drude's, unscreened. All electrons are taken to have one mean free path λ, which isn't calculated. Correlations that make electrons heavier are left out."], "values": {"plasma_frequency_eV": 6.99, "rms_fermi_velocity_1e5_m_per_s": 7.21, "resistivity_times_mean_free_path_1e-16_ohm_m2": 7.82, "lowest_plasma_frequency_eV": 6.42, "highest_plasma_frequency_eV": 7.26, "resistivity_times_mean_free_path_along_best_axis_1e-16_ohm_m2": 7.22, "resistivity_times_mean_free_path_along_worst_axis_1e-16_ohm_m2": 9.37}, "structure": {"cell": {"a": 3.083, "c": 15.363}, "sites": [["V", "2g", 0, 0, 0.2032], ["V", "2g", 0, 0, 0.401], ["W", "1a", 0, 0, 0], ["Mo", "1d", 0.5, 0.5, 0.5], ["Mo", "2h", 0.5, 0.5, 0.1038], ["Mo", "2h", 0.5, 0.5, 0.302]], "relaxed_in": "r²SCAN", "starting_structure": "a calculated one from the Alexandria database"}, "ground_state": {"method": "r²SCAN", "program": "dft", "energy_above_hull_meV_per_atom": 12, "magnetic_order": "none"}, "notes_on_the_results": {"notes": ["The plasma frequency is 7.26 eV in the ab plane and 6.42 along c, with a root mean square of 6.99. On their own k-mesh, these sums have 0.53 states per eV and atom at the Fermi level.", "The resistivity times λ is 7.22 × 10⁻¹⁶ Ω m² in the ab plane and 9.37 along c, with a harmonic mean of 7.82."]}, "run_times": {"this_property": ["r²SCAN single point with band energies (10 atoms, 324 k-points, bands at 63 k-points): 18 s on 4 vCPUs (AMD EPYC).", "r²SCAN single point with band energies, 6 runs (10 atoms, 324 k-points): from 9 s (bands at 144 k-points) to 20 s (bands at 320 k-points) on 16 vCPUs (AMD EPYC), summing to 91 s.", "BoltzTraP2, band interpolation and Boltzmann transport, 4 runs (10 atoms): from 10 s (13 bands, 63 irreducible k-points) to 15 s (13 bands, 891 irreducible k-points) on 4 vCPUs (AMD EPYC), summing to 52 s.", "Together these used 29 vCPU-minutes."]}}